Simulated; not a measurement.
{"formula": "LiSrAl3N4", "space_group": "P-1", "property": "an insulator's quasiparticle gap, as photoemission measures it", "method": {"name": "G₀W₀, starting from the crystal as relaxed in r²SCAN", "program": "dft", "settings": {"start": "r²SCAN"}, "as_run": ["G₀W₀ from r²SCAN, by the DFT code, on the structure that r²SCAN relaxed in the DFT code, with the screening's full dependence on frequency and without spin–orbit coupling or phonons."], "by_quantity": ["band gap, least direct gap: G₀W₀ from r²SCAN"], "in_general": "One step of many-body perturbation theory corrects a starting functional's band edges for screened exchange and correlation. Excitons, phonons and spin–orbit coupling, which usually lower absorption edges, are left out. Started from r²SCAN it averaged 0.1 eV above 24 simple solids' measured gaps, and started from HSE06 0.3, scattering by 0.2. From r²SCAN, shallow filled d levels left gaps too narrow, by 1.4 eV in CuCl and 0.5 in ZnO, probably partly because our basis is incomplete. The DFT code calculates the quasiparticle levels. Our own scripts extrapolate them in plane waves and k-points, interpolate the corrections onto the crystal's denser bands, and for heavy atoms may estimate spin–orbit coupling from its effect in r²SCAN."}, "notes": ["G₀W₀ from r²SCAN, by the DFT code, on the structure that r²SCAN relaxed in the DFT code, with the screening's full dependence on frequency and without spin–orbit coupling or phonons."], "caution": "Some of these results are doubtful; see the notes after them.", "structure": {"cell": {"a": 5.838, "b": 7.473, "c": 9.917, "alpha": 83.63, "beta": 76.83, "gamma": 79.59}, "sites": [["Li", "2i", 0.0313, 0.1738, 0.3881], ["Li", "2i", 0.2897, 0.3203, 0.8552], ["Sr", "2i", 0.4762, 0.1159, 0.1283], ["Sr", "2i", 0.4957, 0.366, 0.3727], ["Al", "2i", 0.031, 0.939, 0.1244], ["Al", "2i", 0.0524, 0.4543, 0.6232], ["Al", "2i", 0.0635, 0.7035, 0.8669], ["Al", "2i", 0.3216, 0.057, 0.6003], ["Al", "2i", 0.325, 0.5597, 0.1019], ["Al", "2i", 0.3318, 0.7915, 0.3525], ["N", "2i", 0.1144, 0.4171, 0.2202], ["N", "2i", 0.1263, 0.145, 0.9957], ["N", "2i", 0.1507, 0.6324, 0.4716], ["N", "2i", 0.1589, 0.9093, 0.7387], ["N", "2i", 0.3018, 0.7908, 0.1674], ["N", "2i", 0.331, 0.2952, 0.6438], ["N", "2i", 0.3373, 0.0228, 0.4117], ["N", "2i", 0.3488, 0.5686, 0.9075]], "relaxed_in": "r²SCAN", "starting_structure": "a calculated one from the Materials Project"}, "values": {"band_gap_by_G₀W₀_from_r²SCAN_in_eV": 4.78, "least_direct_gap_by_G₀W₀_from_r²SCAN_in_eV": 5.11, "excess_of_the_least_direct_gap_over_the_band_gap_by_G₀W₀_from_r²SCAN_in_eV": 0.33}, "notes_on_the_results": {"notes": ["Band gap by G₀W₀: 4.78 eV, indirect, from a point near k = (0.13, 0.33, 0.5) to the zone-boundary point k = (0.5, 0.5, 0.5). The least direct gap is 5.11 eV, at a point near k = (0.24, 0.41, 0.56). Here k is in the reciprocal axes of the conventional cell.", "In r²SCAN, G₀W₀'s two edge states lie 3.45 eV apart. With bare exact exchange in place of r²SCAN's exchange and correlation they would lie 11.1 eV apart, so screening takes back 6.3 eV. The quasiparticles' weights Z are 0.78 at the top and 0.83 at the bottom.", "Convergence: 16 k-points, with the screening and the empty bands cut off at 100 eV, give an unconverged 4.28 eV. Extrapolating the mesh, from 8 and 16 points, changes that by 0.00 eV. Extrapolating the basis, by runs with harder PAW files and cutoffs of up to 260 eV on a coarser mesh, and by a remainder that is fitted to higher cutoffs in small cells, changes it by +0.50 eV. An edge lies between the mesh's points, where the correction is interpolated. The numerical error is about ±0.09 eV, mostly from the basis.", "Spin–orbit coupling changes r²SCAN's gap by under 0.02 eV."], "on_the_method": {"caveats": ["An edge lies between the mesh's points, where the correction is interpolated. The numerical error is about ±0.09 eV, mostly from the basis."], "uncertainty_of_the_calculation": {"band gap": "0.09 eV"}}}, "run_times": {"this_calculation": ["G₀W₀@r²SCAN quasiparticle energies with their ground state, 2 runs (36 atoms): 26 s (8 k-points, 1,022 bands, 100 eV screening cutoff) and 50 s (2 k-points, 2,121 bands, 165 eV screening cutoff) on 16 vCPUs (Intel Xeon).", "G₀W₀@r²SCAN quasiparticle energies with their ground state, 2 runs (36 atoms): 49 s (16 k-points, 1,022 bands, 100 eV screening cutoff) and 2.0 min (2 k-points, 4,066 bands, 260 eV screening cutoff) on 60 vCPUs (AMD EPYC).", "G₀W₀@r²SCAN quasiparticle energies with their ground state, 2 runs (36 atoms, 2 k-points): 34 s (1,022 bands, 100 eV screening cutoff) and 67 s (1,142 bands, 105 eV screening cutoff) on 4 vCPUs (Intel Xeon).", "r²SCAN single point with band energies, 2 runs (36 atoms, 30 k-points): 10 s (bands at 3 k-points) and 30 s (bands at 8 k-points) on 16 vCPUs.", "r²SCAN+SOC single point with band energies (36 atoms, 30 k-points, with a search for the band edges over many further k-points): 70 s on 16 vCPUs (Intel Xeon).", "Together these used 3.7 vCPU-hours."]}}